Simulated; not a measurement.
{"formula": "ZnMnN", "space_group": "Cm", "property": "Bader charges", "method": {"name": "r²SCAN, with Bader's analysis of the density", "program": "our DFT code", "known_error": "In our tests on over 100 crystals, our DFT code's and VASP's mean charges of an element differed by 0.01 e in the median, and by about 0.3 e at most, in perchlorates, where our DFT code's match a calculation with all the electrons."}, "notes": ["A Bader charge is not an oxidation state: in a salt it's usually smaller, and in an alloy it also counts how the atoms share the space.", "Our own script averages the atoms' charges, and gives any maximum of the density on a bond between two like atoms of a non-metal or metalloid to those atoms.", "Electrons between the atoms, as in an electride, count as an atom's unless the density has a maximum there.", "The remaining notes are on the crystal's structure and ground state.", "r²SCAN can give a metal moments that are too large, or that the real one lacks, and can choose the wrong order."], "values": {"mean_charges_e": {"Zn": 0.19, "Mn": 1.12, "N": -1.3}, "mean_basin_volumes_Å3": {"Zn": 14.7, "Mn": 9.7, "N": 11.1}}, "structure": {"cell": {"a": 4.97, "b": 2.889, "c": 5.18, "beta": 107.55}, "sites": [["Zn", "2a", 0, 0, 0], ["Mn", "2a", 0.4669, 0, 0.4251], ["N", "2a", 0.8639, 0, 0.6061]], "relaxed_in": "r²SCAN", "starting_structure": "a calculated one from the Alexandria database"}, "ground_state": {"method": "r²SCAN", "program": "our DFT code", "energy_above_hull_meV_per_atom": 132, "magnetic_order": "antiferromagnetic"}, "notes_on_the_results": {"notes": ["The remaining notes are on the crystal's structure and ground state.", "The crystal's relaxation began in space group P3m1 with 3 atoms in the primitive cell, and didn't keep that symmetry."]}, "run_times": {"this_property": ["Our DFT code, r²SCAN single point with Bader charges (6 atoms, 1,250 k-points, spin-polarised): 28 s on 16 vCPUs (Intel Xeon)."]}}